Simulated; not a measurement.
{"formula": "KAgNi2F6", "space_group": "P4/mmm", "property": "magnetic ordering temperature, exchange couplings and magnons", "method": {"name": "r²SCAN+U (U = 2.4 eV on Ni) fit to collinear orders' energies, with a classical Monte Carlo", "program": "The DFT code and UppASD 6.0.2", "known_error": "On oxides and fluorides with a U it was mostly too low, and came within a quarter of the measured ordering temperature for 7 of 9 in our first test but only 1 of 11 in a second, where it gave 0.1 to 2 times the measured one, and it was far too high for a ferromagnetic iodide."}, "notes": ["The couplings are from the energies of collinear orders, with the relaxed crystal held. 16 runs were made, in cells of up to 20 atoms. The k-meshes have 32 to 64 points.", "The magnons are from linear spin-wave theory without anisotropy.", "The Curie–Weiss temperature is much rougher than an ordering temperature, and can have the wrong sign where couplings compete.", "A coupling's neighbours are the number of such pairs that an atom of its first site has, on average.", "With the same couplings, quantum spins S would have mean-field and Curie–Weiss temperatures (S + 1)/S times as large as these classical ones.", "With a U the couplings and magnons may still be too strong. Classical spins order too low, which can hide that in the temperature.", "The remaining notes are on the crystal's structure and ground state.", "In our tests on five chlorides and bromides, the gap in r²SCAN with a U was up to 1.5 eV too narrow. We have tested no fluoride, whose gap may be several eV too narrow.", "r²SCAN+U can choose the wrong magnetic order, or give one to a crystal that really has none."], "values": {"neel_temperature_K": 207, "mean_field_temperature_K": 291, "curie_weiss_temperature_K": -309, "model_keeps_the_order": true, "magnon_bandwidth_meV": 75, "fastest_magnon_speed_km_per_s": 26, "mean_spins_with_what_they_induce_μB": {"Ni": 2.0}, "chief_couplings": [{"pair": "Ni–Ni", "distance_Å": 3.94, "neighbours": 1, "spins": "opposed", "J_meV": -14.2}, {"pair": "Ni–Ni", "distance_Å": 3.98, "neighbours": 4, "spins": "opposed", "J_meV": -12.9}, {"pair": "Ni–Ni", "distance_Å": 4.02, "neighbours": 1, "spins": "opposed", "J_meV": -11.8}, {"pair": "Ni–Ni", "distance_Å": 5.6, "neighbours": 4, "spins": "parallel", "J_meV": -0.21}, {"pair": "Ni–Ni", "distance_Å": 5.63, "neighbours": 4, "spins": "parallel", "J_meV": -0.19}, {"pair": "Ni–Ni", "distance_Å": 5.65, "neighbours": 4, "spins": "parallel", "J_meV": -0.18}]}, "structure": {"cell": {"a": 3.978, "c": 7.951}, "sites": [["K", "1a", 0, 0, 0], ["Ag", "1b", 0, 0, 0.5], ["Ni", "2h", 0.5, 0.5, 0.2525], ["F", "1c", 0.5, 0.5, 0], ["F", "1d", 0.5, 0.5, 0.5], ["F", "4i", 0, 0.5, 0.2549]], "relaxed_in": "r²SCAN+U (U = 2.4 eV on Ni)", "starting_structure": "a calculated one, made by putting other elements into a structure from the Materials Project or the Crystallography Open Database and relaxing it with the learned potential PET-OMat"}, "ground_state": {"method": "r²SCAN+U", "program": "dft", "energy_above_hull_meV_per_atom": 14, "magnetic_order": "antiferromagnetic"}, "notes_on_the_results": {"notes": ["They are fitted to E = −Σ J e·e over pairs of unit vectors, so a positive J favours parallel spins. There are 7 couplings, out to 6.9 Å, which take in those of longer bonds. Of the couplings, 1 is too small to tell from none, and taken as none. The fit misses the energies by 0.08 meV per spin, where those energies span 78 meV per spin.", "All of one atom's couplings add up to: Ni +75.3 meV. In such a sum each counts as positive where it favours this order. In the model, parallel spins lie 78 meV per spin above this order, with the structure held.", "In the model this order is stable against every small turn, so no spiral, canting or other order lies lower."]}, "run_times": {"this_property": ["r²SCAN+U single point (20 atoms, 36 k-points, spin-polarised): 16 s on 4 vCPUs (Intel Xeon 6975P-C).", "r²SCAN+U single point, 15 runs (spin-polarised): from 11 s (10 atoms, 64 k-points) to 30 s (20 atoms, 32 k-points) on 4 vCPUs (Intel Xeon), summing to 5.3 min.", "UppASD, classical Heisenberg Monte Carlo temperature scan with the model's ground state and spin waves (4 spins and 36 couplings per cell, supercells of some thousands of spins): 30 s on 16 vCPUs (AMD EPYC).", "Together these used 30 vCPU-minutes."]}}